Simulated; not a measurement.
{"formula": "MnFe2O4", "space_group": "Fd-3m", "property": "core-level shift in X-ray photoemission", "of": {"line": "Fe 2p", "reference": "LaFePO, in space group 129"}, "method": {"name": "r²SCAN without a U or spin–orbit coupling, with a core electron taken out of one atom in a supercell of 56 atoms, and the valence electrons relaxed (ΔSCF). Our own script subtracts the reference crystal's result", "program": "VASP 6.6.1, with our DFT code and pydefect 0.10.1 for a charged supercell's images", "known_error": "Our only tests on magnets were ten lines of Fe, Co, Ni, NiO, Co₃Sn₂S₂, CuBi₂O₄ and VN (to which r²SCAN gives moments), of which divalent Cu's lay 1.5 eV below the measured one, and the others from 0.7 below to 0.4 above, while in ionic oxides without moments most lines were about 1 eV too high."}, "notes": ["The hole leaves the supercell charged. The screening part includes a correction of +0.36 eV for its periodic images, with the electrons' permittivity of 6.7 that our DFT code gives in PBEsol+U.", "Counted from the valence band's top, as the known error's measurements of such crystals are too, a shift tells as much of that top as of the atom's charge. Counted from the Fermi level, as most spectra are, the line would lie higher by up to that top's real distance from the conduction band. The top is r²SCAN's, whose error differs between kinds of state, so a small shift between two crystals with unlike tops may be the functional's.", "A positive shift is a higher binding energy than the reference's. The initial-state part is from the level's depth in the ground state, and the screening part is positive where the hole is screened less well than in the reference. Satellites, vibrations and surfaces are left out.", "The level's depth is from the crystal's own cell, and the screening part from two runs of the supercell with the same settings, with the hole and without. There the hole's atom is a species of its own, and the others may have softer PAW files.", "The reference was calculated at its structure as relaxed in r²SCAN.", "The remaining notes are on the crystal's structure and ground state.", "In our tests on oxides, the gap in r²SCAN with a U missed measured ones by 0.5 eV on average, and was about as often too wide as too narrow.", "r²SCAN+U can choose the wrong magnetic order, or give one to a crystal that really has none."], "caution": "Some of these results are doubtful; see the notes after them.", "structure": {"origin_choice": 2, "cell": {"a": 8.533}, "sites": [["Mn", "8a", 0.125, 0.125, 0.125], ["Fe", "16d", 0.5, 0.5, 0.5], ["O", "32e", 0.2613, 0.2613, 0.2613]], "relaxed_in": "r²SCAN+U (U = 1.7 eV on Mn and 2.5 eV on Fe)", "starting_structure": "a calculated one from the Materials Project"}, "values": {"binding_energy_shift_eV": null, "counted_from": "the valence band's top", "reference_counted_from": "the Fermi level"}, "ground_state": {"method": "r²SCAN+U", "program": "our DFT code", "energy_above_hull_meV_per_atom": 0, "magnetic_order": "ferrimagnetic"}, "notes_on_the_results": {"notes": ["Without any hole, VASP's electrons ended with other moments or a much narrower gap, and so not in the crystal's own state. These numbers are that other state's, and aren't counted as this crystal's values.", "These are the figures that aren't counted. Fe: 708.90 eV, which is 2.10 higher than in LaFePO: +1.82 from the level's depth in the ground state, and +0.28 from the screening of the hole.", "The spins were started in the crystal's ferrimagnetic order, but without its U. The reference, LaFePO, is calculated with no moments allowed, so any shift includes what the moments themselves do. The calculated moment on Fe, if it is real, would split the line into a multiplet. That is left out, since the level is averaged over both spins, so a spectrum's tallest peak may lie elsewhere. The hole changes its atom's valence moment from 0.8 to 0.3 μB. A real line then has satellites, and this is the energy of its best screened part.", "In r²SCAN, whose gaps are usually too narrow, the hole pulls an empty level down to the valence band, and 0.3 electrons fall into it. That makes the energy less sure than usual. If a real hole does so too, its line has satellites, and this is the energy of its best screened part."]}, "run_times": {"this_property": ["Our DFT code, PBEsol+U DFPT permittivity and Born charges with their ground state (14 atoms, 6×6×6 k-mesh, 8×8×8 k-mesh for the field's response in a reduced basis, spin-polarised): 62 s on 16 vCPUs (AMD EPYC).", "pydefect, image-charge correction: 2 s on 4 vCPUs (AMD EPYC).", "Its runs, timed or not, include those on its reference."]}}